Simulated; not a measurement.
{"formula": "MnS", "space_group": "P6_3mc", "property": "orbital make-up of the electronic states", "method": {"name": "r²SCAN, with Löwdin's projections of the states", "program": "our DFT code", "known_error": "In our tests on 61 crystals, our DFT code and VASP agreed within 0.05 eV on a centre and 1 point on a share nine times in ten, but another choice of orbitals often changes a share by 10 to 60% of itself, and typically moves a centre by 0.1 eV, or by 0.3 for an early metal's d and 0.7 for a metal's p."}, "notes": ["Our DFT code projects the states on free atoms' orbitals, made orthogonal by Löwdin's method, and our own script averages over energy, so counts and shares are approximate.", "A shell's centre is the mean energy of the middle 80% of its filled states, over all its element's atoms, and its marks are the means around their 10% and 90% points. Its count includes its share of the bonds, so a formally empty shell has one too.", "Energies are from the valence-band top, and states are counted down to −12 eV, or −17 for S 3p. A shell may have gaps between its marks, so its centre is a mean and needn't be a level. Weight in a distant band can pull a mark far out, and the centre too.", "The shares of the highest filled and the lowest empty state are means over any states that are degenerate with them. Those within 0.3 eV can differ, since a flatter band nearby can outweigh that state.", "The rest of the states lies in shells that aren't named, such as most elements' outer s, or in no orbital, as between the atoms. Most metals' empty p shells aren't projected on, so their neighbours' counts and shares take in part of that weight.", "The remaining notes are on the crystal's structure and ground state.", "r²SCAN can choose the wrong magnetic order, or give one to a crystal that really has none."], "caution": "The crystal's structure or ground state is in some doubt; see the notes after the results.", "structure": {"cell": {"a": 3.92, "c": 6.426}, "sites": [["Mn", "2b", "1/3", "2/3", 0], ["S", "2b", "1/3", "2/3", 0.3744]], "relaxed_in": "r²SCAN", "starting_structure": "a calculated one from the Materials Project"}, "values": {"filled_shells": {"Mn 3d": {"electrons_per_atom": 5.3, "centre_eV": -2.2, "lower_mark_eV": -3.8, "upper_mark_eV": -0.4}, "S 3p": {"electrons_per_atom": 5.1, "centre_eV": -2.83, "lower_mark_eV": -4.3, "upper_mark_eV": -0.4}}, "shares_within_0.3_eV_of_the_valence_band_top_percent": {"S 3p": 48, "Mn 3d": 48, "the rest": 4}, "shares_within_0.3_eV_of_the_conduction_band_bottom_percent": {"Mn 3d": 81, "S 3p": 3, "the rest": 16}, "shares_of_the_highest_filled_state_percent": {"S 3p": 49, "Mn 3d": 47, "the rest": 4}, "shares_of_the_lowest_empty_state_percent": {"Mn 3d": 80, "S 3p": 2, "the rest": 19}}, "ground_state": {"method": "r²SCAN", "program": "our DFT code", "energy_above_hull_meV_per_atom": 0, "magnetic_order": "antiferromagnetic"}, "notes_on_the_results": {"notes": ["The remaining notes are on the crystal's structure and ground state.", "In its magnetic order, a distortion strains the crystal by up to 0.3%, which is averaged out in the structure that is given.", "Without a U, the gap in r²SCAN of a compound with moments on an open d shell can be several times too narrow."]}, "run_times": {"this_property": ["Our DFT code, r²SCAN single point with density of states (16 atoms, 4×4×4 k-mesh, 504-point k-mesh for the density of states, spin-polarised): 59 s on 16 vCPUs (AMD EPYC)."]}}